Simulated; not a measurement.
{"formula": "TiAu2Zn2", "space_group": "Cmcm", "property": "plasma frequency and Fermi velocity", "method": {"name": "r²SCAN", "program": "The DFT code and BoltzTraP2 26.3.1", "known_error": "In our tests on 28 metals, its plasma frequencies missed the measured ones by 13% in the median and were mostly too high, most of all in the magnets Fe and FeSn, at 1.7 and 2.6 times the measured."}, "notes": ["BoltzTraP2 interpolated the bands from 1519 irreducible k-points. The sums over the Fermi surface are at 300 K, without spin–orbit coupling. The plasma frequency is Drude's, unscreened. All electrons are taken to have one mean free path λ, which isn't calculated. Correlations that make electrons heavier are left out."], "values": {"plasma_frequency_eV": 3.79, "rms_fermi_velocity_1e5_m_per_s": 4.44, "resistivity_times_mean_free_path_1e-16_ohm_m2": 17.0, "lowest_plasma_frequency_eV": 2.42, "highest_plasma_frequency_eV": 4.73, "resistivity_times_mean_free_path_along_best_axis_1e-16_ohm_m2": 12.0, "resistivity_times_mean_free_path_along_worst_axis_1e-16_ohm_m2": 35.0}, "structure": {"cell": {"a": 4.218, "b": 17.431, "c": 4.311}, "sites": [["Ti", "4c", 0, 0.1483, 0.25], ["Au", "4c", 0, 0.7443, 0.25], ["Au", "4c", 0, 0.9465, 0.25], ["Zn", "4c", 0, 0.3518, 0.25], ["Zn", "4c", 0, 0.5468, 0.25]], "relaxed_in": "r²SCAN", "starting_structure": "a calculated one from the Alexandria database"}, "ground_state": {"method": "r²SCAN", "program": "dft", "energy_above_hull_meV_per_atom": 40, "magnetic_order": "none"}, "notes_on_the_results": {"notes": ["The plasma frequency is 4.73 eV along c, 3.87 along a and 2.42 along b, with a root mean square of 3.79. On their own k-mesh, these sums have 0.44 states per eV and atom at the Fermi level.", "The resistivity times λ is 12.0 × 10⁻¹⁶ Ω m² along c, 15.5 along a and 35.0 along b, with a harmonic mean of 17.0."]}, "run_times": {"this_property": ["r²SCAN single point with band energies, 8 runs (10 atoms, 320 k-points): from 9 s (bands at 108 k-points) to 24 s (bands at 760 k-points) on 16 vCPUs (AMD EPYC), summing to 2.4 min.", "BoltzTraP2, band interpolation and Boltzmann transport, 4 runs (10 atoms): from 3 s (7 bands, 108 irreducible k-points) to 15 s (8 bands, 1,519 irreducible k-points) on 4 vCPUs (AMD EPYC), summing to 28 s.", "Together these used 39 vCPU-minutes."]}}